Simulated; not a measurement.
{"material": "Ge/Zn₀.₆₂₅Mg₀.₃₇₅S₀.₂₅Se₀.₇₅ on Ge(110)", "family": "junctions between semiconductors of different families", "design": {"substrate": "Ge", "face": "110", "first": "Ge", "second": "Zn0.625Mg0.375S0.25Se0.75"}, "junction": "Ge/Zn₀.₆₂₅Mg₀.₃₇₅S₀.₂₅Se₀.₇₅ on Ge(110)", "substrate": "Ge", "face": "110", "method": "VASP. Each layer is strained to the substrate's lattice and relaxed in r²SCAN+rVV10. Its band edges are HSE06's, plus the shift that spin–orbit coupling gives the valence edge in r²SCAN. A superlattice of the two, relaxed in r²SCAN, lines them up. An alloy's conduction edge is the centre of its lowest unfolded valley. Its valence edge comes from the centre of its cell's three top levels, split again by the standard three-band formula, with its parents' calculated splitting under this strain and the cell's own strength of spin–orbit coupling.", "check_against_measurements": {"summary": "Against 14 measured junctions between families, the barrier for holes missed by 0.38 eV on average and by up to 0.75. Ten have germanium or its tin alloy as one side, six of them from one laboratory, and all ten steps came out too large in size. Only two join a III–V to a II–VI, and both came out about 0.2 eV too small. The other two, with silicon and copper chloride, came out 0.6 eV too small, and silicon-rich layers were left out of these rules after that was seen. Ten were measured on (001), where the offset depends on the interface's make-up, and all were calculated on (110). Barriers for electrons missed by 0.34 on average, their changes were no better than predicting none, and the gaps weren't scored.", "properties": {"barrier for holes": {"bar": "missed, with values 0.38 eV off on average against a bar of 0.34, though its error in a change is 0.17 where predicting no change has 0.49", "least_change_taken_as_resolved": "0.65 eV"}}, "failed": {"barrier for electrons": "an error in a change of 0.34 eV, against a bar of 0.17 and 0.33 for predicting no change"}}, "limits": "The atoms are at rest and the interfaces abrupt. Each layer is taken as coherent and uniform, whether or not it could be grown so. This method's gaps are mostly too small, by up to about 0.3 eV in cubic III–V compounds, 0.5 in cubic II–VI ones and 0.9 in ZnO, so it can close a narrow gap that is really open. Real interfaces between families mix and dope each other, which is left out. Against the centre of the top levels in cells of 256 atoms, in r²SCAN without spin–orbit coupling, an alloy's valence edge was mostly within 0.04 eV, but up to 0.12 too low in alloys of very unlike anions, whose highest, partly localised level lay up to 0.18 above it. The small cell also mixes the valleys, so the conduction edge can lie 0.3 eV above the cell's lowest level, and is then uncertain by about 0.1.", "definition": "A barrier is the step in energy that a carrier meets in passing from the first layer into the second, as the mean of the superlattice's two interfaces. For electrons it is the second layer's conduction edge less the first's, and for holes the first layer's valence edge less the second's.", "barriers_eV": {"HSE06": {"electrons": 0.109, "holes": 2.03}, "HSE06 with spin–orbit coupling": {"electrons": 0.109, "holes": 2.027}}, "alignment_as_calculated": "of type I, with both carriers in the first layer, though its smaller barrier is near enough to zero for the method's error to change the type", "first_layer": {"material": "Ge", "cell": "four atoms", "unstrained_a_by_Vegards_law_A": 5.65, "mean_strain_in_plane_percent": 0.0, "strain_along_growth_axis_percent": -0.0, "mean_tensile_stress_in_plane_GPa": -0.1, "mean_bond_lengths_A": {"Ge–Ge": 2.447}, "band_gap_eV": {"HSE06": 0.812, "HSE06 with spin–orbit coupling": 0.716}, "HSE06_valleys_above_conduction_edge_eV": {"L": [-0.0, -0.0, 0.0, 0.0], "Γ": [0.09], "Δ": [0.24, 0.24, 0.24], "X": [0.44, 0.44, 0.44]}, "r2SCAN_splitting_of_top_two_valence_bands_eV": 0.0, "structure_before_relaxing": {"cell_A": [[3.995, 0.0, 0.0], [0.0, 5.65, 0.0], [0.0, 0.0, 3.995]], "symbols": ["Ge", "Ge", "Ge", "Ge"], "positions_A": [[0.0, 0.0, 0.999], [0.0, 1.412, 2.996], [1.998, 2.825, 2.996], [1.998, 4.238, 0.999]]}, "structure_after_relaxing": {"cell_A": [[3.995, 0.0, 0.0], [0.0, 5.65, 0.0], [0.0, 0.0, 3.995]], "symbols": ["Ge", "Ge", "Ge", "Ge"], "positions_A": [[0.0, 0.0, 0.999], [0.0, 1.412, 2.996], [1.998, 2.825, 2.996], [1.998, 4.238, 0.999]]}}, "second_layer": {"material": "Zn0.625Mg0.375S0.25Se0.75", "cell": "one special quasirandom structure of 32 atoms", "unstrained_a_by_Vegards_law_A": 5.685, "mean_strain_in_plane_percent": -0.62, "strain_along_growth_axis_percent": 0.32, "mean_tensile_stress_in_plane_GPa": -0.8, "mean_bond_lengths_A": {"Mg–S": 2.444, "Mg–Se": 2.531, "Zn–S": 2.35, "Zn–Se": 2.449}, "band_gap_eV": {"HSE06": 2.951, "HSE06 with spin–orbit coupling": 2.851}, "HSE06_valleys_above_conduction_edge_eV": {"Γ": [0.0], "X": [1.04, 1.05, 0.96], "Δ": [1.2, 1.2, 1.13], "L": [1.41, 1.4, 1.27, 1.27]}, "splitting_of_top_two_valence_bands_from_its_parents_under_this_strain_eV": 0.041, "small_cells_own_highest_level_above_the_valence_edge_eV": 0.018, "structure_before_relaxing": {"cell_A": [[7.99, 0.0, 0.0], [0.0, 11.3, 0.0], [0.0, 0.0, 8.07]], "symbols": ["Zn", "S", "Zn", "S", "Zn", "Se", "Zn", "Se", "Mg", "S", "Mg", "Se", "Zn", "Se", "Mg", "Se", "Mg", "Se", "Zn", "S", "Zn", "Se", "Zn", "Se", "Mg", "Se", "Zn", "Se", "Mg", "Se", "Zn", "Se"], "positions_A": [[0.0, 0.0, 1.009], [0.0, 1.412, 3.026], [1.998, 2.825, 3.026], [1.998, 4.238, 1.009], [0.0, 0.0, 5.044], [0.0, 1.412, 7.061], [1.998, 2.825, 7.061], [1.998, 4.238, 5.044], [0.0, 5.65, 1.009], [0.0, 7.062, 3.026], [1.998, 8.475, 3.026], [1.998, 9.888, 1.009], [0.0, 5.65, 5.044], [0.0, 7.062, 7.061], [1.998, 8.475, 7.061], [1.998, 9.888, 5.044], [3.995, 0.0, 1.009], [3.995, 1.412, 3.026], [5.993, 2.825, 3.026], [5.993, 4.238, 1.009], [3.995, 0.0, 5.044], [3.995, 1.412, 7.061], [5.993, 2.825, 7.061], [5.993, 4.238, 5.044], [3.995, 5.65, 1.009], [3.995, 7.062, 3.026], [5.993, 8.475, 3.026], [5.993, 9.888, 1.009], [3.995, 5.65, 5.044], [3.995, 7.062, 7.061], [5.993, 8.475, 7.061], [5.993, 9.888, 5.044]]}, "structure_after_relaxing": {"cell_A": [[7.99, 0.0, 0.0], [0.0, 11.3, 0.0], [0.0, 0.0, 8.066]], "symbols": ["Zn", "S", "Zn", "S", "Zn", "Se", "Zn", "Se", "Mg", "S", "Mg", "Se", "Zn", "Se", "Mg", "Se", "Mg", "Se", "Zn", "S", "Zn", "Se", "Zn", "Se", "Mg", "Se", "Zn", "Se", "Mg", "Se", "Zn", "Se"], "positions_A": [[-0.029, 0.094, 1.066], [-0.013, 1.424, 3.004], [1.91, 2.782, 2.976], [1.966, 4.111, 1.027], [-0.027, 0.122, 4.977], [-0.015, 1.424, 7.07], [1.957, 2.861, 7.09], [1.909, 4.184, 5.008], [-0.005, 5.563, 1.089], [-0.057, 7.014, 3.074], [1.912, 8.453, 3.052], [1.913, 9.95, 1.031], [-0.032, 5.665, 4.985], [-0.031, 6.999, 7.026], [1.993, 8.518, 7.031], [1.986, 10.042, 5.018], [4.005, 0.031, 1.023], [4.005, 1.504, 3.07], [6.079, 2.796, 2.973], [6.029, 4.107, 1.031], [4.029, 0.074, 5.038], [4.002, 1.506, 7.02], [6.026, 2.874, 7.105], [6.062, 4.158, 5.014], [4.004, 5.462, 1.027], [4.044, 7.083, 2.981], [6.075, 8.445, 3.035], [6.07, 9.853, 1.027], [4.002, 5.62, 5.021], [4.061, 7.06, 7.095], [6.04, 8.502, 7.045], [6.015, 9.918, 5.022]]}}, "superlattice_before_relaxing": {"cell_A": [[7.99, 0.0, 0.0], [0.0, 11.3, 0.0], [0.0, 0.0, 32.112]], "symbols": ["Ge", "Ge", "Ge", "Ge", "Ge", "Ge", "Ge", "Ge", "Ge", "Ge", "Ge", "Ge", "Ge", "Ge", "Ge", "Ge", "Ge", "Ge", "Ge", "Ge", "Ge", "Ge", "Ge", "Ge", "Ge", "Ge", "Ge", "Ge", "Ge", "Ge", "Ge", "Ge", "Ge", "Ge", "Ge", "Ge", "Ge", "Ge", "Ge", "Ge", "Ge", "Ge", "Ge", "Ge", "Ge", "Ge", "Ge", "Ge", "Ge", "Ge", "Ge", "Ge", "Ge", "Ge", "Ge", "Ge", "Ge", "Ge", "Ge", "Ge", "Ge", "Ge", "Ge", "Ge", "Zn", "S", "Zn", "S", "Zn", "Se", "Zn", "Se", "Mg", "S", "Mg", "Se", "Zn", "Se", "Mg", "Se", "Mg", "Se", "Zn", "S", "Zn", "Se", "Zn", "Se", "Mg", "Se", "Zn", "Se", "Mg", "Se", "Zn", "Se", "Zn", "S", "Zn", "S", "Zn", "Se", "Zn", "Se", "Mg", "S", "Mg", "Se", "Zn", "Se", "Mg", "Se", "Mg", "Se", "Zn", "S", "Zn", "Se", "Zn", "Se", "Mg", "Se", "Zn", "Se", "Mg", "Se", "Zn", "Se"], "positions_A": [[7.99, 0.0, 0.999], [7.99, 1.412, 2.996], [1.998, 2.825, 2.996], [1.998, 4.238, 0.999], [7.99, 0.0, 4.994], [7.99, 1.412, 6.992], [1.998, 2.825, 6.992], [1.998, 4.238, 4.994], [7.99, 0.0, 8.989], [7.99, 1.412, 10.987], [1.998, 2.825, 10.987], [1.998, 4.238, 8.989], [7.99, 0.0, 12.984], [7.99, 1.412, 14.982], [1.998, 2.825, 14.982], [1.998, 4.238, 12.984], [7.99, 5.65, 0.999], [7.99, 7.062, 2.996], [1.998, 8.475, 2.996], [1.998, 9.888, 0.999], [7.99, 5.65, 4.994], [7.99, 7.062, 6.992], [1.998, 8.475, 6.992], [1.998, 9.888, 4.994], [7.99, 5.65, 8.989], [7.99, 7.062, 10.987], [1.998, 8.475, 10.987], [1.998, 9.888, 8.989], [7.99, 5.65, 12.984], [7.99, 7.062, 14.982], [1.998, 8.475, 14.982], [1.998, 9.888, 12.984], [3.995, 0.0, 0.999], [3.995, 1.412, 2.996], [5.993, 2.825, 2.996], [5.993, 4.238, 0.999], [3.995, 0.0, 4.994], [3.995, 1.412, 6.992], [5.993, 2.825, 6.992], [5.993, 4.238, 4.994], [3.995, 0.0, 8.989], [3.995, 1.412, 10.987], [5.993, 2.825, 10.987], [5.993, 4.238, 8.989], [3.995, 0.0, 12.984], [3.995, 1.412, 14.982], [5.993, 2.825, 14.982], [5.993, 4.238, 12.984], [3.995, 5.65, 0.999], [3.995, 7.062, 2.996], [5.993, 8.475, 2.996], [5.993, 9.888, 0.999], [3.995, 5.65, 4.994], [3.995, 7.062, 6.992], [5.993, 8.475, 6.992], [5.993, 9.888, 4.994], [3.995, 5.65, 8.989], [3.995, 7.062, 10.987], [5.993, 8.475, 10.987], [5.993, 9.888, 8.989], [3.995, 5.65, 12.984], [3.995, 7.062, 14.982], [5.993, 8.475, 14.982], [5.993, 9.888, 12.984], [7.961, 0.094, 17.047], [7.977, 1.424, 18.985], [1.91, 2.782, 18.957], [1.966, 4.111, 17.008], [7.963, 0.122, 20.957], [7.975, 1.424, 23.05], [1.957, 2.861, 23.071], [1.909, 4.184, 20.989], [7.985, 5.563, 17.07], [7.933, 7.014, 19.054], [1.912, 8.453, 19.033], [1.913, 9.95, 17.012], [7.958, 5.665, 20.965], [7.959, 6.999, 23.007], [1.993, 8.518, 23.012], [1.986, 10.042, 20.999], [4.005, 0.031, 17.004], [4.005, 1.504, 19.05], [6.079, 2.796, 18.954], [6.029, 4.107, 17.012], [4.029, 0.074, 21.018], [4.002, 1.506, 23.0], [6.026, 2.874, 23.085], [6.062, 4.158, 20.995], [4.004, 5.462, 17.008], [4.044, 7.083, 18.962], [6.075, 8.445, 19.016], [6.07, 9.853, 17.008], [4.002, 5.62, 21.002], [4.061, 7.06, 23.076], [6.04, 8.502, 23.026], [6.015, 9.918, 21.003], [7.961, 0.094, 25.112], [7.977, 1.424, 27.05], [1.91, 2.782, 27.023], [1.966, 4.111, 25.073], [7.963, 0.122, 29.023], [7.975, 1.424, 31.116], [1.957, 2.861, 31.136], [1.909, 4.184, 29.055], [7.985, 5.563, 25.136], [7.933, 7.014, 27.12], [1.912, 8.453, 27.099], [1.913, 9.95, 25.077], [7.958, 5.665, 29.031], [7.959, 6.999, 31.072], [1.993, 8.518, 31.077], [1.986, 10.042, 29.064], [4.005, 0.031, 25.07], [4.005, 1.504, 27.116], [6.079, 2.796, 27.02], [6.029, 4.107, 25.077], [4.029, 0.074, 29.084], [4.002, 1.506, 31.066], [6.026, 2.874, 31.151], [6.062, 4.158, 29.061], [4.004, 5.462, 25.074], [4.044, 7.083, 27.027], [6.075, 8.445, 27.082], [6.07, 9.853, 25.073], [4.002, 5.62, 29.068], [4.061, 7.06, 31.142], [6.04, 8.502, 31.091], [6.015, 9.918, 29.068]]}, "superlattice_after_relaxing": {"cell_A": [[7.99, 0.0, 0.0], [0.0, 11.3, 0.0], [0.0, 0.0, 32.112]], "symbols": ["Ge", "Ge", "Ge", "Ge", "Ge", "Ge", "Ge", "Ge", "Ge", "Ge", "Ge", "Ge", "Ge", "Ge", "Ge", "Ge", "Ge", "Ge", "Ge", "Ge", "Ge", "Ge", "Ge", "Ge", "Ge", "Ge", "Ge", "Ge", "Ge", "Ge", "Ge", "Ge", "Ge", "Ge", "Ge", "Ge", "Ge", "Ge", "Ge", "Ge", "Ge", "Ge", "Ge", "Ge", "Ge", "Ge", "Ge", "Ge", "Ge", "Ge", "Ge", "Ge", "Ge", "Ge", "Ge", "Ge", "Ge", "Ge", "Ge", "Ge", "Ge", "Ge", "Ge", "Ge", "Zn", "S", "Zn", "S", "Zn", "Se", "Zn", "Se", "Mg", "S", "Mg", "Se", "Zn", "Se", "Mg", "Se", "Mg", "Se", "Zn", "S", "Zn", "Se", "Zn", "Se", "Mg", "Se", "Zn", "Se", "Mg", "Se", "Zn", "Se", "Zn", "S", "Zn", "S", "Zn", "Se", "Zn", "Se", "Mg", "S", "Mg", "Se", "Zn", "Se", "Mg", "Se", "Mg", "Se", "Zn", "S", "Zn", "Se", "Zn", "Se", "Mg", "Se", "Zn", "Se", "Mg", "Se", "Zn", "Se"], "positions_A": [[8.003, 0.068, 1.117], [7.991, 1.633, 2.998], [2.005, 3.034, 2.999], [2.006, 4.307, 0.909], [7.997, 0.188, 4.984], [7.992, 1.609, 6.981], [2.0, 3.021, 7.006], [2.002, 4.431, 5.006], [7.99, 0.2, 8.982], [7.989, 1.602, 10.986], [1.999, 3.01, 11.016], [1.997, 4.43, 9.011], [7.988, 0.193, 12.983], [7.976, 1.487, 15.053], [1.992, 2.874, 14.905], [1.994, 4.454, 13.008], [7.989, 5.689, 1.096], [8.001, 7.273, 2.978], [2.003, 8.696, 3.012], [2.004, 9.986, 0.951], [7.998, 5.846, 4.976], [7.995, 7.259, 6.977], [2.0, 8.672, 7.014], [2.002, 10.074, 5.02], [7.992, 5.846, 8.974], [7.991, 7.262, 10.965], [2.0, 8.672, 10.988], [1.999, 10.091, 8.999], [7.99, 5.862, 12.961], [7.995, 7.09, 15.058], [1.985, 8.492, 14.822], [2.003, 10.096, 12.98], [3.998, 0.072, 1.114], [4.006, 1.629, 2.999], [5.998, 3.037, 3.028], [5.994, 4.294, 0.942], [3.999, 0.188, 4.982], [4.0, 1.612, 6.975], [5.997, 3.024, 7.011], [5.998, 4.441, 5.019], [3.998, 0.198, 8.968], [3.996, 1.599, 10.966], [5.99, 3.012, 11.015], [5.996, 4.432, 9.013], [3.993, 0.222, 12.975], [3.998, 1.489, 15.06], [5.987, 2.884, 14.882], [5.991, 4.464, 12.996], [4.006, 5.696, 1.127], [3.995, 7.273, 3.001], [5.998, 8.677, 2.998], [6.003, 9.986, 0.939], [3.997, 5.847, 4.992], [3.997, 7.26, 6.987], [5.997, 8.67, 7.006], [5.998, 10.075, 5.004], [3.997, 5.841, 8.976], [3.993, 7.254, 10.964], [5.989, 8.669, 11.003], [5.994, 10.085, 9.003], [3.991, 5.873, 12.972], [3.988, 7.107, 15.073], [6.003, 8.486, 14.865], [5.983, 10.094, 13.007], [7.967, 0.051, 16.969], [7.983, 1.239, 19.02], [1.908, 2.589, 18.986], [1.962, 3.982, 17.053], [7.965, -0.064, 20.969], [7.979, 1.241, 23.052], [1.96, 2.679, 23.073], [1.919, 4.009, 21.0], [7.973, 5.459, 17.086], [7.93, 6.825, 19.118], [1.898, 8.249, 18.989], [1.895, 9.773, 16.95], [7.961, 5.473, 21.014], [7.946, 6.821, 23.031], [1.97, 8.343, 22.98], [1.981, 9.846, 20.949], [4.014, -0.147, 17.036], [3.998, 1.311, 19.091], [6.077, 2.588, 18.955], [6.014, 3.975, 17.026], [4.02, -0.115, 21.054], [3.996, 1.314, 23.028], [6.021, 2.677, 23.071], [6.062, 3.969, 20.987], [3.995, 5.37, 17.005], [4.038, 6.905, 19.022], [6.076, 8.24, 19.055], [6.099, 9.707, 17.062], [4.014, 5.431, 21.048], [4.04, 6.893, 23.094], [6.025, 8.319, 23.019], [6.011, 9.742, 21.01], [7.968, -0.101, 25.101], [7.982, 1.25, 27.02], [1.91, 2.615, 26.977], [1.966, 3.955, 25.046], [7.963, -0.056, 28.989], [7.991, 1.324, 31.064], [1.98, 2.817, 31.134], [1.917, 4.02, 28.98], [7.963, 5.371, 25.134], [7.929, 6.829, 27.112], [1.908, 8.255, 27.05], [1.925, 9.763, 25.044], [7.956, 5.472, 29.022], [7.916, 6.916, 31.031], [1.984, 8.414, 31.058], [1.978, 9.86, 28.997], [4.017, -0.158, 25.089], [3.997, 1.322, 27.131], [6.074, 2.606, 26.974], [6.012, 3.927, 25.046], [4.025, -0.126, 29.096], [4.002, 1.345, 31.082], [6.018, 2.809, 31.17], [6.072, 3.961, 28.997], [4.006, 5.302, 25.083], [4.043, 6.894, 27.061], [6.071, 8.259, 27.055], [6.072, 9.669, 25.057], [4.025, 5.407, 29.089], [4.078, 6.969, 31.111], [6.024, 8.526, 31.159], [6.018, 9.751, 29.007]]}, "run_times": ["r²SCAN+rVV10 relaxation of a strained layer in VASP, 2 runs (4 to 32 atoms): 65 to 1,902 s each on 16 vCPUs (AMD EPYC, Intel Xeon).", "r²SCAN and HSE06 levels of a strained layer in VASP, 2 runs (4 to 32 atoms): 246 to 1,141 s each on 16 vCPUs (AMD EPYC, Intel Xeon).", "r²SCAN levels of a strained layer, without and with spin–orbit coupling, in VASP, 2 runs (4 to 32 atoms): 62 to 507 s each on 16 vCPUs (AMD EPYC, Intel Xeon).", "r²SCAN relaxation of the superlattice in VASP (128 atoms): 3,211 s on 60 vCPUs (AMD EPYC)."]}